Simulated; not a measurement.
{"formula": "RbNp4S8", "space_group": "C2/m", "property": "a calculation that gave no result", "of": {"calculation": "relaxation and ground state"}, "method": {"name": "r²SCAN+rVV10", "program": "dft"}, "structure": {"left_out_as_possibly_compressed": true, "relaxed_in": null, "starting_structure": "a calculated one from the Alexandria database"}, "notes_on_the_results": {"notes": ["The electrons settled in another state when the bands were calculated."]}, "run_times": {"relaxation_and_ground_state": ["The learned potential PET-OMat, first guess at the structure, which DFT may not use (13 atoms): 10 s on 4 vCPUs (AMD EPYC).", "r²SCAN+rVV10 single point (13 atoms, 24 k-points, spin-polarised): 2.7 min on 4 vCPUs (AMD EPYC).", "r²SCAN+rVV10 single point, 33 runs (spin-polarised): from 47 s (13 atoms, 108 k-points, light settings) to 14 min (26 atoms, 60 k-points, light settings) on 16 vCPUs, summing to 1.8 h.", "r²SCAN+rVV10 relaxation, 5 runs (spin-polarised): from 5.3 min (13 atoms, 192 k-points, 6 steps) to 15 min (26 atoms, 24 k-points, 7 steps) on 16 vCPUs, summing to 54 min.", "r²SCAN+rVV10 relaxation, 2 runs (13 atoms, spin-polarised): 7.0 min (96 k-points, 6 steps) and 8.0 min (192 k-points, 4 steps) on 32 vCPUs (AMD EPYC).", "r²SCAN+rVV10 relaxation, with its SCF unconverged (13 atoms, 96 k-points, spin-polarised): 4.0 min on 16 vCPUs (Intel Xeon).", "r²SCAN+rVV10 single point with band energies, 4 runs (13 atoms, 192 k-points, bands at 149 k-points, spin-polarised): 1.9 to 2.9 min each on 16 vCPUs (AMD EPYC), summing to 10 min.", "r²SCAN+rVV10 single point with band energies (13 atoms, 192 k-points, bands at 149 k-points, spin-polarised): 7.6 min on 32 vCPUs (AMD EPYC).", "Together these used 59 vCPU-hours."]}}